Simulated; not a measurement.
{"material": "amorphous Ga₀.₇Ta₀.₃O₁.₈ on GaN", "family": "amorphous insulators on GaN and silicon carbide", "design": {"channel": "GaN", "host": "Ga", "guest": "Ta", "share": 0.3, "nitrogen": 0}, "what": "one periodic stack of amorphous Ga₀.₇Ta₀.₃O₁.₈ and GaN(0001), with two interfaces", "formula": "Ga148Ta12H18N120O81", "method": "Quenched from the melt with the learned potential PET-MAD, and partly relaxed in r²SCAN with the channel's inner planes held. The barriers use this stack's line-up, HSE06 edges for the channel, and dielectric-dependent PBE0 edges for the vibrating glass. The channel is two mirrored halves, whose backs are capped with hydrogen and face each other across a gap.", "check_against_measurements": {"summary": "Barriers for holes were compared with 18 photoemission values from three groups, mostly of simple oxides on GaN. A change of insulator within one group's values was 0.63 eV off, against 1.03 eV for predicting no change, but among the metal oxides alone it was hardly better than predicting no change. Barriers for electrons failed the same check (1.6 eV off, no better than no change), and oxynitrides, the interface's own dipole and the other properties are unchecked.", "properties": {"barrier for holes": {"bar": "missed, with an error in a change of 0.63 eV, where 0.5 was allowed and predicting no change gives 1.03", "least_change_taken_as_resolved": "0.65 eV"}}, "failed": {"barrier for electrons": "an error in a change of 1.63 eV, against a bar of 0.50 and 1.60 for predicting no change"}}, "caveats": ["The hybrid's gaps of these glasses can miss those of real films by about 2 eV either way. Silica's is 9.9 eV against a measured 8.9 (Afanas'ev and Stesmans, 2000), and MgO's barriers on GaN are 2.3 eV for holes and 0.1 for electrons, against a measured 1.2 and 2.8 (Supardan and colleagues, 2019)."], "caution": "Some of these results are doubtful; see the notes after them.", "against_photoemission": "This very pair wasn't compared. In the check's Ga₂O₃ on GaN, the insulator's conduction edge over the channel's valence edge is 0.38 eV below one group's measured value, and the barrier for holes is within 0.1 eV of one group's measured value. This design may miss by another amount.", "quench_ps": 13.8, "barriers_ev": {"electrons": 1.447, "holes": 1.046}, "r2scan_gap_at_one_k_point_ev": 2.402, "largest_force_left_ev_angstrom": 0.067, "structure_from_learned_potential": {"lattice_angstrom": [[9.567, 5.524, 0.0], [-9.567, 5.524, 0.0], [0.0, 0.0, 46.161]], "sites_fractional": [["Ga", 0.9972, 0.4994, 0.6069], ["Ga", 0.1693, 0.8377, 0.6083], ["Ga", 0.0043, 0.0043, 0.6061], ["Ga", 0.1669, 0.3385, 0.6076], ["Ga", 0.333, 0.673, 0.6078], ["Ga", 0.3305, 0.1644, 0.6074], ["Ga", 0.4953, 0.5009, 0.6062], ["Ga", 0.6731, 0.8366, 0.6098], ["Ga", 0.5048, 0.0046, 0.6074], ["Ga", 0.6635, 0.3361, 0.6061], ["Ga", 0.8353, 0.6695, 0.6062], ["Ga", 0.8334, 0.1684, 0.6078], ["N", 0.1641, 0.6681, 0.5943], ["N", 0.3371, 0.0021, 0.5933], ["N", 0.1697, 0.1741, 0.5934], ["N", 0.331, 0.5058, 0.5934], ["N", 0.5054, 0.8357, 0.5946], ["N", 0.4958, 0.3337, 0.5932], ["N", 0.666, 0.6683, 0.5946], ["N", 0.8351, 0.0022, 0.594], ["N", 0.6689, 0.1716, 0.5938], ["N", 0.8321, 0.5019, 0.5931], ["N", 0.0022, 0.8349, 0.5932], ["N", 0.9989, 0.3337, 0.5935], ["Ga", 0.1664, 0.667, 0.5518], ["Ga", 0.3339, 0.0003, 0.5515], ["Ga", 0.1676, 0.1682, 0.5514], ["Ga", 0.3325, 0.5007, 0.5514], ["Ga", 0.5011, 0.8334, 0.5521], ["Ga", 0.499, 0.3329, 0.5512], ["Ga", 0.6665, 0.6674, 0.5518], ["Ga", 0.8332, 0.0, 0.5517], ["Ga", 0.667, 0.1671, 0.5515], ["Ga", 0.8333, 0.5002, 0.5511], ["Ga", 0.0009, 0.8335, 0.5513], ["Ga", 0.9999, 0.3331, 0.5515], ["N", 0.0, 0.5, 0.5377], ["N", 0.1667, 0.8333, 0.5377], ["N", 0.0, 0.0, 0.5377], ["N", 0.1667, 0.3333, 0.5377], ["N", 0.3333, 0.6667, 0.5377], ["N", 0.3333, 0.1667, 0.5377], ["N", 0.5, 0.5, 0.5377], ["N", 0.6667, 0.8333, 0.5377], ["N", 0.5, 0.0, 0.5377], ["N", 0.6667, 0.3333, 0.5377], ["N", 0.8333, 0.6667, 0.5377], ["N", 0.8333, 0.1667, 0.5377], ["Ga", 0.0, 0.5, 0.4953], ["Ga", 0.1667, 0.8333, 0.4953], ["Ga", 0.0, 0.0, 0.4953], ["Ga", 0.1667, 0.3333, 0.4953], ["Ga", 0.3333, 0.6667, 0.4953], ["Ga", 0.3333, 0.1667, 0.4953], ["Ga", 0.5, 0.5, 0.4953], ["Ga", 0.6667, 0.8333, 0.4953], ["Ga", 0.5, 0.0, 0.4953], ["Ga", 0.6667, 0.3333, 0.4953], ["Ga", 0.8333, 0.6667, 0.4953], ["Ga", 0.8333, 0.1667, 0.4953], ["N", 0.1667, 0.6667, 0.4814], ["N", 0.3333, 1.0, 0.4814], ["N", 0.1667, 0.1667, 0.4814], ["N", 0.3333, 0.5, 0.4814], ["N", 0.5, 0.8333, 0.4814], ["N", 0.5, 0.3333, 0.4814], ["N", 0.6667, 0.6667, 0.4814], ["N", 0.8333, 1.0, 0.4814], ["N", 0.6667, 0.1667, 0.4814], ["N", 0.8333, 0.5, 0.4814], ["N", 0.0, 0.8333, 0.4814], ["N", 1.0, 0.3333, 0.4814], ["Ga", 0.1667, 0.6667, 0.439], ["Ga", 0.3333, 1.0, 0.439], ["Ga", 0.1667, 0.1667, 0.439], ["Ga", 0.3333, 0.5, 0.439], ["Ga", 0.5, 0.8333, 0.439], ["Ga", 0.5, 0.3333, 0.439], ["Ga", 0.6667, 0.6667, 0.439], ["Ga", 0.8333, 1.0, 0.439], ["Ga", 0.6667, 0.1667, 0.439], ["Ga", 0.8333, 0.5, 0.439], ["Ga", 0.0, 0.8333, 0.439], ["Ga", 1.0, 0.3333, 0.439], ["N", 0.0, 0.5, 0.4252], ["N", 0.1667, 0.8333, 0.4252], ["N", 0.0, 0.0, 0.4252], ["N", 0.1667, 0.3333, 0.4252], ["N", 0.3333, 0.6667, 0.4252], ["N", 0.3333, 0.1667, 0.4252], ["N", 0.5, 0.5, 0.4252], ["N", 0.6667, 0.8333, 0.4252], ["N", 0.5, 0.0, 0.4252], ["N", 0.6667, 0.3333, 0.4252], ["N", 0.8333, 0.6667, 0.4252], ["N", 0.8333, 0.1667, 0.4252], ["Ga", 0.0, 0.5, 0.3828], ["Ga", 0.1667, 0.8333, 0.3828], ["Ga", 0.0, 0.0, 0.3828], ["Ga", 0.1667, 0.3333, 0.3828], ["Ga", 0.3333, 0.6667, 0.3828], ["Ga", 0.3333, 0.1667, 0.3828], ["Ga", 0.5, 0.5, 0.3828], ["Ga", 0.6667, 0.8333, 0.3828], ["Ga", 0.5, 0.0, 0.3828], ["Ga", 0.6667, 0.3333, 0.3828], ["Ga", 0.8333, 0.6667, 0.3828], ["Ga", 0.8333, 0.1667, 0.3828], ["N", 0.1667, 0.6667, 0.3689], ["N", 0.3333, 1.0, 0.3689], ["N", 0.1667, 0.1667, 0.3689], ["N", 0.3333, 0.5, 0.3689], ["N", 0.5, 0.8333, 0.3689], ["N", 0.5, 0.3333, 0.3689], ["N", 0.6667, 0.6667, 0.3689], ["N", 0.8333, 1.0, 0.3689], ["N", 0.6667, 0.1667, 0.3689], ["N", 0.8333, 0.5, 0.3689], ["N", 0.0, 0.8333, 0.3689], ["N", 1.0, 0.3333, 0.3689], ["H", 0.3333, 1.0, 0.3468], ["H", 0.1667, 0.1667, 0.3468], ["H", 0.3333, 0.5, 0.3468], ["H", 0.5, 0.8333, 0.3468], ["H", 0.6667, 0.6667, 0.3468], ["H", 0.6667, 0.1667, 0.3468], ["H", 0.8333, 0.5, 0.3468], ["H", 0.0, 0.8333, 0.3468], ["H", 1.0, 0.3333, 0.3468], ["Ga", 0.9987, 0.5013, 0.0003], ["Ga", 0.166, 0.8326, 0.0028], ["Ga", 0.0052, 0.9936, 0.9968], ["Ga", 0.1654, 0.3282, 0.0006], ["Ga", 0.3327, 0.6663, 0.0003], ["Ga", 0.3387, 0.164, 0.0002], ["Ga", 0.499, 0.4995, 0.0034], ["Ga", 0.6715, 0.8334, 0.9993], ["Ga", 0.4981, 0.9949, 0.0], ["Ga", 0.6704, 0.3336, 0.9997], ["Ga", 0.8285, 0.66, 0.0012], ["Ga", 0.8324, 0.1616, 0.9999], ["N", 0.1662, 0.6652, 0.0146], ["N", 0.3368, 0.9984, 0.0149], ["N", 0.1671, 0.1605, 0.0132], ["N", 0.3291, 0.4982, 0.0145], ["N", 0.5032, 0.8312, 0.0131], ["N", 0.505, 0.3342, 0.0146], ["N", 0.6657, 0.6672, 0.0149], ["N", 0.8397, 0.9987, 0.0128], ["N", 0.6653, 0.1621, 0.0134], ["N", 0.8338, 0.4977, 0.015], ["N", 0.9945, 0.8278, 0.0142], ["N", 0.9983, 0.3316, 0.0125], ["Ga", 0.1665, 0.6663, 0.0566], ["Ga", 0.3345, 0.0005, 0.0567], ["Ga", 0.1663, 0.1649, 0.0557], ["Ga", 0.3324, 0.5, 0.0566], ["Ga", 0.5008, 0.8332, 0.0559], ["Ga", 0.5011, 0.3331, 0.0565], ["Ga", 0.667, 0.6674, 0.0567], ["Ga", 0.8348, 0.9996, 0.0555], ["Ga", 0.6664, 0.1661, 0.0559], ["Ga", 0.8333, 0.4996, 0.0566], ["Ga", 0.9987, 0.8332, 0.0563], ["Ga", 0.9997, 0.3332, 0.0558], ["N", 0.0, 0.5, 0.0701], ["N", 0.1667, 0.8333, 0.0701], ["N", 0.0, 0.0, 0.0701], ["N", 0.1667, 0.3333, 0.0701], ["N", 0.3333, 0.6667, 0.0701], ["N", 0.3333, 0.1667, 0.0701], ["N", 0.5, 0.5, 0.0701], ["N", 0.6667, 0.8333, 0.0701], ["N", 0.5, 0.0, 0.0701], ["N", 0.6667, 0.3333, 0.0701], ["N", 0.8333, 0.6667, 0.0701], ["N", 0.8333, 0.1667, 0.0701], ["Ga", 0.0, 0.5, 0.1125], ["Ga", 0.1667, 0.8333, 0.1125], ["Ga", 0.0, 0.0, 0.1125], ["Ga", 0.1667, 0.3333, 0.1125], ["Ga", 0.3333, 0.6667, 0.1125], ["Ga", 0.3333, 0.1667, 0.1125], ["Ga", 0.5, 0.5, 0.1125], ["Ga", 0.6667, 0.8333, 0.1125], ["Ga", 0.5, 0.0, 0.1125], ["Ga", 0.6667, 0.3333, 0.1125], ["Ga", 0.8333, 0.6667, 0.1125], ["Ga", 0.8333, 0.1667, 0.1125], ["N", 0.1667, 0.6667, 0.1264], ["N", 0.3333, 1.0, 0.1264], ["N", 0.1667, 0.1667, 0.1264], ["N", 0.3333, 0.5, 0.1264], ["N", 0.5, 0.8333, 0.1264], ["N", 0.5, 0.3333, 0.1264], ["N", 0.6667, 0.6667, 0.1264], ["N", 0.8333, 1.0, 0.1264], ["N", 0.6667, 0.1667, 0.1264], ["N", 0.8333, 0.5, 0.1264], ["N", 0.0, 0.8333, 0.1264], ["N", 1.0, 0.3333, 0.1264], ["Ga", 0.1667, 0.6667, 0.1688], ["Ga", 0.3333, 1.0, 0.1688], ["Ga", 0.1667, 0.1667, 0.1688], ["Ga", 0.3333, 0.5, 0.1688], ["Ga", 0.5, 0.8333, 0.1688], ["Ga", 0.5, 0.3333, 0.1688], ["Ga", 0.6667, 0.6667, 0.1688], ["Ga", 0.8333, 1.0, 0.1688], ["Ga", 0.6667, 0.1667, 0.1688], ["Ga", 0.8333, 0.5, 0.1688], ["Ga", 0.0, 0.8333, 0.1688], ["Ga", 1.0, 0.3333, 0.1688], ["N", 0.0, 0.5, 0.1827], ["N", 0.1667, 0.8333, 0.1827], ["N", 0.0, 0.0, 0.1827], ["N", 0.1667, 0.3333, 0.1827], ["N", 0.3333, 0.6667, 0.1827], ["N", 0.3333, 0.1667, 0.1827], ["N", 0.5, 0.5, 0.1827], ["N", 0.6667, 0.8333, 0.1827], ["N", 0.5, 0.0, 0.1827], ["N", 0.6667, 0.3333, 0.1827], ["N", 0.8333, 0.6667, 0.1827], ["N", 0.8333, 0.1667, 0.1827], ["Ga", 0.0, 0.5, 0.2251], ["Ga", 0.1667, 0.8333, 0.2251], ["Ga", 0.0, 0.0, 0.2251], ["Ga", 0.1667, 0.3333, 0.2251], ["Ga", 0.3333, 0.6667, 0.2251], ["Ga", 0.3333, 0.1667, 0.2251], ["Ga", 0.5, 0.5, 0.2251], ["Ga", 0.6667, 0.8333, 0.2251], ["Ga", 0.5, 0.0, 0.2251], ["Ga", 0.6667, 0.3333, 0.2251], ["Ga", 0.8333, 0.6667, 0.2251], ["Ga", 0.8333, 0.1667, 0.2251], ["N", 0.1667, 0.6667, 0.2389], ["N", 0.3333, 1.0, 0.2389], ["N", 0.1667, 0.1667, 0.2389], ["N", 0.3333, 0.5, 0.2389], ["N", 0.5, 0.8333, 0.2389], ["N", 0.5, 0.3333, 0.2389], ["N", 0.6667, 0.6667, 0.2389], ["N", 0.8333, 1.0, 0.2389], ["N", 0.6667, 0.1667, 0.2389], ["N", 0.8333, 0.5, 0.2389], ["N", 0.0, 0.8333, 0.2389], ["N", 1.0, 0.3333, 0.2389], ["H", 0.3333, 1.0, 0.261], ["H", 0.1667, 0.1667, 0.261], ["H", 0.3333, 0.5, 0.261], ["H", 0.5, 0.8333, 0.261], ["H", 0.6667, 0.6667, 0.261], ["H", 0.6667, 0.1667, 0.261], ["H", 0.8333, 0.5, 0.261], ["H", 0.0, 0.8333, 0.261], ["H", 1.0, 0.3333, 0.261], ["O", 0.8337, 0.1647, 0.6481], ["O", 0.4526, 0.4745, 0.6454], ["O", 0.4926, 0.3619, 0.699], ["Ga", 0.818, 0.7878, 0.672], ["O", 0.9989, 0.5319, 0.9604], ["O", 0.5424, 0.6021, 0.8017], ["Ta", 0.9467, 0.4702, 0.7256], ["Ga", 0.3649, 0.8406, 0.7847], ["O", 0.7878, 0.0571, 0.7019], ["Ga", 0.9823, 0.3238, 0.665], ["Ta", 0.5355, 0.5319, 0.7171], ["O", 0.9973, 0.9769, 0.9551], ["Ga", 0.6477, 0.6455, 0.9455], ["Ga", 0.6775, 0.9945, 0.6691], ["O", 0.1986, 0.5076, 0.9142], ["O", 0.3414, 0.8105, 0.7457], ["O", 0.3765, 0.2688, 0.8038], ["Ga", 0.4008, 0.8461, 0.9345], ["Ta", 0.277, 0.0889, 0.7882], ["Ga", 0.9579, 0.0608, 0.88], ["O", 0.1828, 0.1573, 0.6973], ["O", 0.3667, 0.7679, 0.8472], ["O", 0.0035, 0.1414, 0.7498], ["Ga", 0.1527, 0.6124, 0.9376], ["O", 0.9341, 0.6973, 0.8073], ["Ga", 0.1919, 0.3625, 0.8439], ["O", 0.9071, 0.4468, 0.9056], ["O", 0.2874, 0.138, 0.7506], ["O", 0.7179, 0.8598, 0.6504], ["O", 0.2816, 0.3777, 0.7573], ["O", 0.0169, 0.3694, 0.7024], ["Ta", 0.2529, 0.0897, 0.8743], ["O", 0.4599, 0.7727, 0.9061], ["Ga", 0.3578, 0.8631, 0.6672], ["O", 0.663, 0.4401, 0.9149], ["O", 0.8143, 0.4629, 0.6996], ["O", 0.749, 0.3716, 0.858], ["O", 0.9405, 0.4475, 0.8207], ["O", 0.7752, 0.6075, 0.9629], ["O", 0.3298, 0.6801, 0.6482], ["O", 0.9775, 0.1695, 0.9124], ["O", 0.1149, 0.8639, 0.7593], ["O", 0.219, 0.7838, 0.9195], ["O", 0.1921, 0.7257, 0.8031], ["O", 0.3139, 0.354, 0.9116], ["Ta", 0.1035, 0.8845, 0.9284], ["Ta", 0.8164, 0.1114, 0.7413], ["Ga", 0.1909, 0.8211, 0.7285], ["O", 0.0904, 0.647, 0.7139], ["O", 0.8085, 0.1249, 0.9594], ["O", 0.1658, 0.195, 0.8606], ["Ta", 0.6226, 0.304, 0.8883], ["O", 0.376, 0.5357, 0.7008], ["Ga", 0.4764, 0.3284, 0.6615], ["O", 0.5778, 0.6264, 0.9087], ["O", 0.5707, 0.4722, 0.7527], ["O", 0.0775, 0.4885, 0.7648], ["O", 0.157, 0.3715, 0.6476], ["O", 0.6957, 0.8259, 0.9589], ["O", 0.8866, 0.5426, 0.7588], ["O", 0.3359, 0.1616, 0.6478], ["Ga", 0.8397, 0.5136, 0.9371], ["Ga", 0.854, 0.0022, 0.94], ["O", 0.2387, 0.9638, 0.8458], ["O", 0.2752, 0.9371, 0.6968], ["Ga", 0.2147, 0.7861, 0.8426], ["O", 0.5321, 0.6858, 0.743], ["O", 0.7205, 0.3301, 0.9613], ["O", 0.3905, 0.0118, 0.7929], ["O", 0.648, 0.3621, 0.6457], ["Ga", 0.3599, 0.3316, 0.9485], ["O", 0.0803, 0.0118, 0.7996], ["Ta", 0.9527, 0.4623, 0.8657], ["O", 0.7934, 0.9351, 0.9027], ["Ta", 0.4479, 0.6675, 0.8326], ["O", 0.9544, 0.712, 0.9218], ["O", 0.6328, 0.1588, 0.9067], ["O", 0.359, 0.5133, 0.8624], ["Ta", 0.9307, 0.0716, 0.805], ["O", 0.0588, 0.9751, 0.8922], ["O", 0.4855, 0.5075, 0.9632], ["Ga", 0.1658, 0.4075, 0.7811], ["O", 0.318, 0.6926, 0.9611], ["O", 0.8099, 0.272, 0.741], ["O", 0.838, 0.6632, 0.6467], ["O", 0.3734, 0.1893, 0.9616], ["O", 0.049, 0.3656, 0.864], ["Ga", 0.1322, 0.322, 0.9229], ["O", 0.1849, 0.3204, 0.9612], ["Ga", 0.67, 0.1603, 0.9452], ["Ta", 0.9964, 0.5785, 0.7924], ["O", 0.2736, 0.5003, 0.8133], ["O", 0.9529, 0.4638, 0.6461], ["O", 0.4953, 0.7994, 0.798], ["O", 0.8832, 0.038, 0.8435], ["O", 0.5259, 0.9976, 0.6469], ["O", 0.1653, 0.8789, 0.9653], ["Ga", 0.1821, 0.2104, 0.7345], ["O", 0.2065, 0.8672, 0.6471], ["O", 0.6421, 0.9466, 0.7508], ["O", 0.5101, 0.9971, 0.9583], ["O", 0.6135, 0.7592, 0.8532], ["O", 0.0682, 0.6534, 0.8626], ["Ga", 0.6253, 0.7698, 0.7769], ["O", 0.0461, 0.0076, 0.6439], ["O", 0.8105, 0.1129, 0.7871], ["O", 0.6921, 0.6619, 0.6974], ["O", 0.0825, 0.2586, 0.8079], ["O", 0.8201, 0.871, 0.7831], ["O", 0.9863, 0.8693, 0.6912], ["Ga", 0.4501, 0.4319, 0.7821], ["Ga", 0.8172, 0.498, 0.6622], ["Ga", 0.9643, 0.8304, 0.7814], ["O", 0.2875, 0.0301, 0.9095], ["Ga", 0.3827, 0.5514, 0.9019], ["O", 0.5023, 0.8665, 0.6906], ["Ta", 0.1568, 0.0041, 0.6747], ["Ga", 0.4962, 0.8196, 0.7278], ["O", 0.4457, 0.2387, 0.8714], ["Ga", 0.3239, 0.5203, 0.6638], ["Ga", 0.6268, 0.7994, 0.8914]]}, "structure_after_r2scan": {"lattice_angstrom": [[9.567, 5.524, 0.0], [-9.567, 5.524, 0.0], [0.0, 0.0, 46.161]], "sites_fractional": [["Ga", 0.9966, 0.4986, 0.6072], ["Ga", 0.1683, 0.8368, 0.6082], ["Ga", 0.0035, 0.0035, 0.6063], ["Ga", 0.1658, 0.3375, 0.6078], ["Ga", 0.3325, 0.6721, 0.6079], ["Ga", 0.3301, 0.1639, 0.6076], ["Ga", 0.4947, 0.5, 0.6064], ["Ga", 0.6722, 0.8359, 0.6098], ["Ga", 0.5036, 0.0036, 0.6075], ["Ga", 0.6626, 0.3351, 0.6064], ["Ga", 0.8344, 0.6688, 0.6066], ["Ga", 0.8325, 0.1674, 0.608], ["N", 0.1636, 0.6673, 0.5944], ["N", 0.3362, 0.0016, 0.5934], ["N", 0.1691, 0.1733, 0.5936], ["N", 0.3304, 0.5048, 0.5935], ["N", 0.5047, 0.835, 0.5946], ["N", 0.4954, 0.3331, 0.5933], ["N", 0.6654, 0.6676, 0.5947], ["N", 0.8345, 0.0016, 0.5941], ["N", 0.6681, 0.1707, 0.5939], ["N", 0.8314, 0.5012, 0.5933], ["N", 0.0012, 0.8341, 0.5934], ["N", 0.9981, 0.333, 0.5936], ["Ga", 0.1663, 0.6669, 0.5519], ["Ga", 0.3339, 0.0003, 0.5516], ["Ga", 0.1676, 0.1682, 0.5515], ["Ga", 0.3324, 0.5006, 0.5515], ["Ga", 0.501, 0.8334, 0.5521], ["Ga", 0.499, 0.3328, 0.5513], ["Ga", 0.6665, 0.6674, 0.5519], ["Ga", 0.8332, 0.0001, 0.5518], ["Ga", 0.6669, 0.1671, 0.5516], ["Ga", 0.8333, 0.5002, 0.5513], ["Ga", 0.0007, 0.8333, 0.5514], ["Ga", 0.9998, 0.333, 0.5516], ["N", 0.0, 0.5, 0.5377], ["N", 0.1667, 0.8333, 0.5377], ["N", 0.0, 0.0, 0.5377], ["N", 0.1667, 0.3333, 0.5377], ["N", 0.3333, 0.6667, 0.5377], ["N", 0.3333, 0.1667, 0.5377], ["N", 0.5, 0.5, 0.5377], ["N", 0.6667, 0.8333, 0.5377], ["N", 0.5, 0.0, 0.5377], ["N", 0.6667, 0.3333, 0.5377], ["N", 0.8333, 0.6667, 0.5377], ["N", 0.8333, 0.1667, 0.5377], ["Ga", 0.0, 0.5, 0.4953], ["Ga", 0.1667, 0.8333, 0.4953], ["Ga", 0.0, 0.0, 0.4953], ["Ga", 0.1667, 0.3333, 0.4953], ["Ga", 0.3333, 0.6667, 0.4953], ["Ga", 0.3333, 0.1667, 0.4953], ["Ga", 0.5, 0.5, 0.4953], ["Ga", 0.6667, 0.8333, 0.4953], ["Ga", 0.5, 0.0, 0.4953], ["Ga", 0.6667, 0.3333, 0.4953], ["Ga", 0.8333, 0.6667, 0.4953], ["Ga", 0.8333, 0.1667, 0.4953], ["N", 0.1667, 0.6667, 0.4814], ["N", 0.3333, 1.0, 0.4814], ["N", 0.1667, 0.1667, 0.4814], ["N", 0.3333, 0.5, 0.4814], ["N", 0.5, 0.8333, 0.4814], ["N", 0.5, 0.3333, 0.4814], ["N", 0.6667, 0.6667, 0.4814], ["N", 0.8333, 1.0, 0.4814], ["N", 0.6667, 0.1667, 0.4814], ["N", 0.8333, 0.5, 0.4814], ["N", 0.0, 0.8333, 0.4814], ["N", 1.0, 0.3333, 0.4814], ["Ga", 0.1667, 0.6667, 0.439], ["Ga", 0.3333, 1.0, 0.439], ["Ga", 0.1667, 0.1667, 0.439], ["Ga", 0.3333, 0.5, 0.439], ["Ga", 0.5, 0.8333, 0.439], ["Ga", 0.5, 0.3333, 0.439], ["Ga", 0.6667, 0.6667, 0.439], ["Ga", 0.8333, 1.0, 0.439], ["Ga", 0.6667, 0.1667, 0.439], ["Ga", 0.8333, 0.5, 0.439], ["Ga", 0.0, 0.8333, 0.439], ["Ga", 1.0, 0.3333, 0.439], ["N", 0.0, 0.5, 0.4252], ["N", 0.1667, 0.8333, 0.4252], ["N", 0.0, 0.0, 0.4252], ["N", 0.1667, 0.3333, 0.4252], ["N", 0.3333, 0.6667, 0.4252], ["N", 0.3333, 0.1667, 0.4252], ["N", 0.5, 0.5, 0.4252], ["N", 0.6667, 0.8333, 0.4252], ["N", 0.5, 0.0, 0.4252], ["N", 0.6667, 0.3333, 0.4252], ["N", 0.8333, 0.6667, 0.4252], ["N", 0.8333, 0.1667, 0.4252], ["Ga", 0.0, 0.5, 0.3828], ["Ga", 0.1667, 0.8333, 0.3828], ["Ga", 0.0, 0.0, 0.3828], ["Ga", 0.1667, 0.3333, 0.3828], ["Ga", 0.3333, 0.6667, 0.3828], ["Ga", 0.3333, 0.1667, 0.3828], ["Ga", 0.5, 0.5, 0.3828], ["Ga", 0.6667, 0.8333, 0.3828], ["Ga", 0.5, 0.0, 0.3828], ["Ga", 0.6667, 0.3333, 0.3828], ["Ga", 0.8333, 0.6667, 0.3828], ["Ga", 0.8333, 0.1667, 0.3828], ["N", 0.1667, 0.6667, 0.3689], ["N", 0.3333, 1.0, 0.3689], ["N", 0.1667, 0.1667, 0.3689], ["N", 0.3333, 0.5, 0.3689], ["N", 0.5, 0.8333, 0.3689], ["N", 0.5, 0.3333, 0.3689], ["N", 0.6667, 0.6667, 0.3689], ["N", 0.8333, 1.0, 0.3689], ["N", 0.6667, 0.1667, 0.3689], ["N", 0.8333, 0.5, 0.3689], ["N", 0.0, 0.8333, 0.3689], ["N", 1.0, 0.3333, 0.3689], ["H", 0.3333, 1.0, 0.3468], ["H", 0.1667, 0.1667, 0.3468], ["H", 0.3333, 0.5, 0.3468], ["H", 0.5, 0.8333, 0.3468], ["H", 0.6667, 0.6667, 0.3468], ["H", 0.6667, 0.1667, 0.3468], ["H", 0.8333, 0.5, 0.3468], ["H", 0.0, 0.8333, 0.3468], ["H", 1.0, 0.3333, 0.3468], ["Ga", 0.9989, 0.5019, 0.0001], ["Ga", 0.166, 0.8334, 0.0029], ["Ga", 0.0049, 0.9941, 0.997], ["Ga", 0.1656, 0.3291, 0.0006], ["Ga", 0.3331, 0.6674, 0.0002], ["Ga", 0.3382, 0.1645, 0.0001], ["Ga", 0.4994, 0.5001, 0.0032], ["Ga", 0.6718, 0.8336, 0.9992], ["Ga", 0.4984, 0.9958, 1.0], ["Ga", 0.6707, 0.3342, 0.9998], ["Ga", 0.8286, 0.6606, 0.0012], ["Ga", 0.8323, 0.1619, 0.9999], ["N", 0.1663, 0.6658, 0.0146], ["N", 0.3371, 0.9993, 0.0149], ["N", 0.1669, 0.1612, 0.0133], ["N", 0.3296, 0.4992, 0.0144], ["N", 0.5038, 0.8321, 0.0132], ["N", 0.5052, 0.3348, 0.0146], ["N", 0.666, 0.6676, 0.015], ["N", 0.8397, 0.9992, 0.0129], ["N", 0.6658, 0.1627, 0.0135], ["N", 0.8343, 0.4984, 0.015], ["N", 0.9945, 0.8285, 0.0143], ["N", 0.9984, 0.3322, 0.0125], ["Ga", 0.1664, 0.6663, 0.0565], ["Ga", 0.3347, 0.0007, 0.0566], ["Ga", 0.1662, 0.165, 0.0556], ["Ga", 0.3324, 0.5001, 0.0565], ["Ga", 0.5009, 0.8334, 0.0558], ["Ga", 0.5011, 0.3332, 0.0564], ["Ga", 0.667, 0.6675, 0.0567], ["Ga", 0.8348, 0.9997, 0.0555], ["Ga", 0.6663, 0.1662, 0.0559], ["Ga", 0.8334, 0.4998, 0.0566], ["Ga", 0.9985, 0.8332, 0.0563], ["Ga", 0.9997, 0.3333, 0.0557], ["N", 0.0, 0.5, 0.0701], ["N", 0.1667, 0.8333, 0.0701], ["N", 0.0, 0.0, 0.0701], ["N", 0.1667, 0.3333, 0.0701], ["N", 0.3333, 0.6667, 0.0701], ["N", 0.3333, 0.1667, 0.0701], ["N", 0.5, 0.5, 0.0701], ["N", 0.6667, 0.8333, 0.0701], ["N", 0.5, 0.0, 0.0701], ["N", 0.6667, 0.3333, 0.0701], ["N", 0.8333, 0.6667, 0.0701], ["N", 0.8333, 0.1667, 0.0701], ["Ga", 0.0, 0.5, 0.1125], ["Ga", 0.1667, 0.8333, 0.1125], ["Ga", 0.0, 0.0, 0.1125], ["Ga", 0.1667, 0.3333, 0.1125], ["Ga", 0.3333, 0.6667, 0.1125], ["Ga", 0.3333, 0.1667, 0.1125], ["Ga", 0.5, 0.5, 0.1125], ["Ga", 0.6667, 0.8333, 0.1125], ["Ga", 0.5, 0.0, 0.1125], ["Ga", 0.6667, 0.3333, 0.1125], ["Ga", 0.8333, 0.6667, 0.1125], ["Ga", 0.8333, 0.1667, 0.1125], ["N", 0.1667, 0.6667, 0.1264], ["N", 0.3333, 1.0, 0.1264], ["N", 0.1667, 0.1667, 0.1264], ["N", 0.3333, 0.5, 0.1264], ["N", 0.5, 0.8333, 0.1264], ["N", 0.5, 0.3333, 0.1264], ["N", 0.6667, 0.6667, 0.1264], ["N", 0.8333, 1.0, 0.1264], ["N", 0.6667, 0.1667, 0.1264], ["N", 0.8333, 0.5, 0.1264], ["N", 0.0, 0.8333, 0.1264], ["N", 1.0, 0.3333, 0.1264], ["Ga", 0.1667, 0.6667, 0.1688], ["Ga", 0.3333, 1.0, 0.1688], ["Ga", 0.1667, 0.1667, 0.1688], ["Ga", 0.3333, 0.5, 0.1688], ["Ga", 0.5, 0.8333, 0.1688], ["Ga", 0.5, 0.3333, 0.1688], ["Ga", 0.6667, 0.6667, 0.1688], ["Ga", 0.8333, 1.0, 0.1688], ["Ga", 0.6667, 0.1667, 0.1688], ["Ga", 0.8333, 0.5, 0.1688], ["Ga", 0.0, 0.8333, 0.1688], ["Ga", 1.0, 0.3333, 0.1688], ["N", 0.0, 0.5, 0.1827], ["N", 0.1667, 0.8333, 0.1827], ["N", 0.0, 0.0, 0.1827], ["N", 0.1667, 0.3333, 0.1827], ["N", 0.3333, 0.6667, 0.1827], ["N", 0.3333, 0.1667, 0.1827], ["N", 0.5, 0.5, 0.1827], ["N", 0.6667, 0.8333, 0.1827], ["N", 0.5, 0.0, 0.1827], ["N", 0.6667, 0.3333, 0.1827], ["N", 0.8333, 0.6667, 0.1827], ["N", 0.8333, 0.1667, 0.1827], ["Ga", 0.0, 0.5, 0.2251], ["Ga", 0.1667, 0.8333, 0.2251], ["Ga", 0.0, 0.0, 0.2251], ["Ga", 0.1667, 0.3333, 0.2251], ["Ga", 0.3333, 0.6667, 0.2251], ["Ga", 0.3333, 0.1667, 0.2251], ["Ga", 0.5, 0.5, 0.2251], ["Ga", 0.6667, 0.8333, 0.2251], ["Ga", 0.5, 0.0, 0.2251], ["Ga", 0.6667, 0.3333, 0.2251], ["Ga", 0.8333, 0.6667, 0.2251], ["Ga", 0.8333, 0.1667, 0.2251], ["N", 0.1667, 0.6667, 0.2389], ["N", 0.3333, 1.0, 0.2389], ["N", 0.1667, 0.1667, 0.2389], ["N", 0.3333, 0.5, 0.2389], ["N", 0.5, 0.8333, 0.2389], ["N", 0.5, 0.3333, 0.2389], ["N", 0.6667, 0.6667, 0.2389], ["N", 0.8333, 1.0, 0.2389], ["N", 0.6667, 0.1667, 0.2389], ["N", 0.8333, 0.5, 0.2389], ["N", 0.0, 0.8333, 0.2389], ["N", 1.0, 0.3333, 0.2389], ["H", 0.3333, 1.0, 0.261], ["H", 0.1667, 0.1667, 0.261], ["H", 0.3333, 0.5, 0.261], ["H", 0.5, 0.8333, 0.261], ["H", 0.6667, 0.6667, 0.261], ["H", 0.6667, 0.1667, 0.261], ["H", 0.8333, 0.5, 0.261], ["H", 0.0, 0.8333, 0.261], ["H", 1.0, 0.3333, 0.261], ["O", 0.8311, 0.1632, 0.6483], ["O", 0.4512, 0.4725, 0.6456], ["O", 0.4945, 0.3636, 0.6994], ["Ga", 0.816, 0.787, 0.6723], ["O", 0.9993, 0.5324, 0.9602], ["O", 0.5448, 0.6096, 0.8014], ["Ta", 0.9447, 0.4679, 0.7257], ["Ga", 0.362, 0.8449, 0.785], ["O", 0.7837, 0.0536, 0.7019], ["Ga", 0.9802, 0.3219, 0.6651], ["Ta", 0.5327, 0.5326, 0.7175], ["O", 0.997, 0.9776, 0.9554], ["Ga", 0.649, 0.646, 0.9449], ["Ga", 0.6735, 0.9909, 0.6691], ["O", 0.1987, 0.5113, 0.9143], ["O", 0.3418, 0.817, 0.746], ["O", 0.3766, 0.2762, 0.8042], ["Ga", 0.4018, 0.8506, 0.9343], ["Ta", 0.2777, 0.0956, 0.7892], ["Ga", 0.96, 0.0643, 0.8802], ["O", 0.1844, 0.155, 0.6975], ["O", 0.3644, 0.767, 0.8477], ["O", 0.005, 0.1439, 0.7491], ["Ga", 0.1544, 0.6168, 0.9377], ["O", 0.9289, 0.6941, 0.8072], ["Ga", 0.1932, 0.3631, 0.8438], ["O", 0.8992, 0.4416, 0.905], ["O", 0.2842, 0.1367, 0.7512], ["O", 0.7151, 0.8573, 0.6504], ["O", 0.2824, 0.3795, 0.7572], ["O", 0.0117, 0.3621, 0.7028], ["Ta", 0.256, 0.0934, 0.8751], ["O", 0.4611, 0.7762, 0.9062], ["Ga", 0.3551, 0.8602, 0.6673], ["O", 0.6623, 0.4436, 0.9154], ["O", 0.8126, 0.4629, 0.6999], ["O", 0.7489, 0.3714, 0.8573], ["O", 0.9436, 0.4489, 0.8204], ["O", 0.7764, 0.6093, 0.9629], ["O", 0.3282, 0.6777, 0.6484], ["O", 0.9791, 0.1708, 0.9131], ["O", 0.1077, 0.8543, 0.7592], ["O", 0.22, 0.7873, 0.9196], ["O", 0.1904, 0.7281, 0.8036], ["O", 0.3135, 0.3573, 0.9116], ["Ta", 0.1031, 0.8864, 0.9287], ["Ta", 0.8178, 0.1111, 0.741], ["Ga", 0.1872, 0.818, 0.7284], ["O", 0.0909, 0.6432, 0.7138], ["O", 0.8073, 0.1244, 0.9596], ["O", 0.1656, 0.196, 0.8613], ["Ta", 0.6281, 0.3089, 0.8885], ["O", 0.3696, 0.5292, 0.701], ["Ga", 0.4751, 0.327, 0.662], ["O", 0.5781, 0.6293, 0.9085], ["O", 0.571, 0.4733, 0.7528], ["O", 0.0789, 0.4904, 0.7647], ["O", 0.1547, 0.3695, 0.6478], ["O", 0.6972, 0.8261, 0.9591], ["O", 0.8827, 0.5373, 0.7586], ["O", 0.3348, 0.1605, 0.648], ["Ga", 0.8399, 0.5151, 0.9368], ["Ga", 0.8546, 0.0036, 0.9399], ["O", 0.2399, 0.9651, 0.847], ["O", 0.2725, 0.9344, 0.6968], ["Ga", 0.2134, 0.7867, 0.8432], ["O", 0.5215, 0.6806, 0.7437], ["O", 0.721, 0.331, 0.9615], ["O", 0.3884, 0.0162, 0.7937], ["O", 0.6464, 0.3602, 0.646], ["Ga", 0.3605, 0.3348, 0.9483], ["O", 0.0798, 0.0118, 0.7999], ["Ta", 0.9521, 0.4615, 0.8651], ["O", 0.7935, 0.9374, 0.9027], ["Ta", 0.4478, 0.6699, 0.8323], ["O", 0.9558, 0.7125, 0.922], ["O", 0.6325, 0.1601, 0.9067], ["O", 0.3598, 0.5157, 0.8624], ["Ta", 0.9292, 0.0715, 0.8054], ["O", 0.0592, 0.9773, 0.893], ["O", 0.4873, 0.5096, 0.9632], ["Ga", 0.1652, 0.4077, 0.7812], ["O", 0.3186, 0.6973, 0.9613], ["O", 0.8067, 0.2689, 0.7412], ["O", 0.8348, 0.6612, 0.6471], ["O", 0.3718, 0.1915, 0.9617], ["O", 0.0497, 0.366, 0.8641], ["Ga", 0.1326, 0.326, 0.9228], ["O", 0.1856, 0.3237, 0.9612], ["Ga", 0.671, 0.1625, 0.945], ["Ta", 0.9956, 0.5798, 0.7921], ["O", 0.2749, 0.5011, 0.8132], ["O", 0.952, 0.4629, 0.6465], ["O", 0.4928, 0.804, 0.7982], ["O", 0.8825, 0.0407, 0.844], ["O", 0.523, 0.9952, 0.647], ["O", 0.1651, 0.8803, 0.9656], ["Ga", 0.1849, 0.2136, 0.7343], ["O", 0.2036, 0.8643, 0.6472], ["O", 0.6446, 0.9409, 0.7508], ["O", 0.5106, 0.0003, 0.9585], ["O", 0.6133, 0.7615, 0.8531], ["O", 0.0655, 0.653, 0.8629], ["Ga", 0.6245, 0.7777, 0.7764], ["O", 0.043, 0.0058, 0.6442], ["O", 0.8103, 0.1122, 0.7869], ["O", 0.6895, 0.6666, 0.6984], ["O", 0.0829, 0.2587, 0.8079], ["O", 0.82, 0.8735, 0.7837], ["O", 0.9849, 0.8674, 0.6915], ["Ga", 0.4516, 0.439, 0.7823], ["Ga", 0.8156, 0.4961, 0.6624], ["Ga", 0.9628, 0.8309, 0.7818], ["O", 0.2874, 0.0331, 0.9106], ["Ga", 0.3828, 0.555, 0.9017], ["O", 0.4985, 0.8631, 0.6908], ["Ta", 0.155, 0.0016, 0.6747], ["Ga", 0.4923, 0.8178, 0.7281], ["O", 0.4487, 0.2403, 0.8725], ["Ga", 0.3223, 0.5177, 0.6639], ["Ga", 0.6269, 0.8021, 0.8911]]}, "definitions": "The barrier for holes is the channel's valence edge less the insulator's, and that for electrons is the insulator's conduction edge less the channel's. By our own rule, the glass's valence edge passes over one filled level for every 20 anions, which in oxides usually puts it 0.2 to 0.7 eV under the highest, and with nitrogen can put it further. Its conduction edge passes over up to as many empty levels that are spread over fewer than ten atoms.", "notes_on_the_results": {"known_limit": "Against 12 measured cases on GaN and SiC, ten of this method's conduction edges were within about 0.8 eV, as often high as low. MgO's was about 3 eV too low, and that of an oxide of Al and Ti 1.5 eV too high. So a change in the barrier for electrons between insulators was no better than predicting none. "}, "run_times": ["r²SCAN and HSE06 on the channel's crystal (4 atoms): 11 s on 16 vCPUs (Intel Xeon).", "melt, quench and vibrations of the glass with PET-MAD, 6 runs (112 atoms): 1,640 to 2,777 s each on 4 vCPUs (AMD EPYC).", "r²SCAN relaxation of the glass in the DFT code, 6 runs (112 atoms): 153 to 510 s each on 16 vCPUs (AMD EPYC, Intel Xeon).", "levels of the glass in the DFT code, once with HSE06 and twice with dielectric-dependent PBE0, 6 runs (112 atoms): 334 to 880 s each on 16 vCPUs (AMD EPYC, Intel Xeon).", "melt and quench of the insulator on the channel with PET-MAD, 10 runs (289 atoms): 1,078 to 2,201 s each on 16 vCPUs (AMD EPYC).", "r²SCAN relaxation of the stack in the DFT code, 10 runs (379 atoms): 323 to 962 s each on 16 vCPUs (AMD EPYC, Intel Xeon)."]}